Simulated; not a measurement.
{"formula": "BaCuF6", "space_group": "R-3m", "property": "Bader charges", "method": {"name": "r²SCAN, with Bader's analysis of the density", "program": "our DFT code", "known_error": "In our tests on over 100 crystals, our DFT code's and VASP's mean charges of an element differed by 0.01 e in the median, and by about 0.3 e at most, in perchlorates, where our DFT code's match a calculation with all the electrons."}, "notes": ["A Bader charge is not an oxidation state: in a salt it's usually smaller, and in an alloy it also counts how the atoms share the space.", "Our own script averages the atoms' charges, and gives any maximum of the density on a bond between two like atoms of a non-metal or metalloid to those atoms.", "Electrons between the atoms, as in an electride, count as an atom's unless the density has a maximum there.", "The remaining notes are on the crystal's structure and ground state.", "Without a U, r²SCAN can turn an insulating oxide or halide with moments into a metal.", "r²SCAN can give a metal moments that are too large, or that the real one lacks, and can choose the wrong order."], "caution": "The crystal's structure or ground state is in some doubt; see the notes after the results.", "values": {"mean_charges_e": {"Ba": 1.8, "Cu": 1.81, "F": -0.6}, "mean_basin_volumes_Å3": {"Ba": 24.8, "Cu": 6.2, "F": 13.2}}, "structure": {"cell": {"a": 5.159, "c": 14.381}, "sites": [["Ba", "3a", 0, 0, 0], ["Cu", "3b", 0, 0, 0.5], ["F", "18h", 0.1642, 0.8358, 0.426]], "relaxed_in": "r²SCAN", "starting_structure": "a calculated one from the Alexandria database"}, "ground_state": {"method": "r²SCAN", "program": "our DFT code", "energy_above_hull_meV_per_atom": 37, "magnetic_order": "ferromagnetic", "kind_of_order_is_decided_in_this_method": false}, "notes_on_the_results": {"notes": ["The remaining notes are on the crystal's structure and ground state.", "Another structure of this formula, one from Alexandria in space group R-3m too but with its atoms arranged differently, lies 26 meV per atom below the crystal.", "The magnetic order is undecided, since the lowest states are too close to rank with confidence.", "The Cu ions lie on a symmetry axis and, by a rough count from the net moment, may have their d level partly filled. Uniform strains that split it led to no clearly lower state, but no run started from a Jahn–Teller distortion that alternates from ion to ion. So r²SCAN could have missed a gap that needs such a distortion, or an order of the orbitals or charges."]}, "run_times": {"this_property": ["Our DFT code, r²SCAN single point with Bader charges (8 atoms, 800 k-points, spin-polarised): 42 s on 4 vCPUs (AMD EPYC)."]}}